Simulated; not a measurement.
{"step": "MoO2I2* + SiH3* → MoO2I* + SiH3I*", "face": "Mo(111)", "about": "Part of a network of reactions for the thermal atomic layer deposition of Mo on itself. The slab was cut from the crystal at rev-vdW-DF2's lattice (a = 3.149 Å), and is 9.7 Å thick, with its lowest 50% of atoms held. In rev-vdW-DF2 its surface energy is 8% above that of the lowest face that was tried, (110). In rev-vdW-DF2's tests of this slab with Cl, CO and an adatom, a finer k-mesh than the energies' moved an energy of adsorption by up to 0.03 eV (1.5%), a wider cell (where the site was the same) by 0.010 eV (0.6%), and more held layers by 0.06 eV (3.7%), where the percentages are of those energies' mean size.", "method": "Plane-wave PAW DFT in our DFT code. rev-vdW-DF2 made the structures and vibrations, from starts that learned potentials proposed, and r²SCAN+rVV10, optB88-vdW and RPBE are single points on those structures. optB88-vdW is close kin to rev-vdW-DF2, so their agreement shows little, and RPBE has no dispersion, so it binds large fragments too weakly. A star marks what is adsorbed. Each fragment is alone in its cell on a clean face, where a film that grows is crowded and rough. Energies are electronic, with no zero-point energy unless they say so. The slab is Mo84, with its lowest 42 atoms held, in a cell of 1.20 nm² by 25 Å, with a dipole correction. Its k-mesh is 2×2 shifted for structures and 3×3 shifted for energies, which are extrapolated from a Gaussian smearing of 0.2 eV. Each energy had a search for lower electronic states. rev-vdW-DF2's also tested for a magnet, and the other methods have spin only where it found one. Reactants and products are each at their lowest found, and apart, from runs that aren't among those timed here. For a metal complex that any cycle doses, a whole silane, H2, O2, O3 and N2O, that is only among the forms in which it lands from the gas.", "search": "The learned potential PET-MAD began 36 scans and 80 guesses with the bonds half made, and refined the lowest.", "known_errors": ["Against 9 binding energies of H, O and small molecules on Ru, Rh and Ir, derived from measurements, the mean absolute error was 0.33 eV (29% of the mean size) in rev-vdW-DF2, 0.49 (43%) in r²SCAN+rVV10, 0.33 (29%) in optB88-vdW and 0.29 (25%) in RPBE. In rev-vdW-DF2, all of them were too strong. RPBE's error is mostly that of NH₃ and two alkanes, which it binds too weakly or not at all. In rev-vdW-DF2, 7 differences between them of over 0.2 eV (0.61 on average) were 25% off, and 100% had the right sign. So rev-vdW-DF2 missed our pass mark (0.2 eV and 25%, with differences under 50% off and 85% right in sign). Trends between faces are barely tested. No measured case had a halogen, a precursor or a large ligand, or was on Mo or a compound.", "In all 26 whole reactions that were checked against tabulated enthalpies (of metal halides, carbonyls and RuO₄), all four methods put the way from the gaseous precursor to the film too far uphill, by a mean 1.6 to 1.9 eV a molecule (47% to 57% of the mean size). Their spread doesn't show this error, and how it's shared among the steps is unknown.", "A random 162 steps were searched again on PET-MAD alone, about three times as hard and from another seed. In rev-vdW-DF2 its top was over 0.1 eV lower (about 14% of a typical barrier) in 24, and that much higher in 11. Only 10 of the lower ones were converged saddles that lead to the products, and those were at most 0.5 eV lower.", "As a test of the program alone, VASP made r²SCAN+rVV10 single points on the same structures for 1099 steps of smaller fragments without spin. Its barriers differed from our DFT code's by a mean 0.004 eV (0.6% of their mean size), and by at most 0.03."], "outcome": "Its barrier is unknown, which doesn't show that the step is slow. The search with the potential found no path from these reactants to these products.", "notes": ["SiH3I* has no energy, as it relaxed to SiH* + 2 H* + I*."], "doubts": ["Some of these results are doubtful; see the notes after them."], "notes_on_the_results": {"doubts": ["MoO2I2* is 0.21 eV higher in rev-vdW-DF2 in the lowest pose found with no bond past the usual limit.", "MoO2I* has a pose 0.33 eV lower in rev-vdW-DF2 that counts as broken, though its Mo–I distance is only 3.57 Å, so its energy depends on where a bond is taken to end."]}, "run_times": ["a search for a fragment's poses with the learned potential PET-MAD (89 atoms): 998 s on 16 vCPUs (AMD EPYC).", "a search for a step's saddles with the learned potential PET-MAD (93 atoms): 1,195 s on 16 vCPUs (AMD EPYC)."]}